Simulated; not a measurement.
{"property": "hyperfine couplings of a paramagnetic defect, as ESR and ENDOR would see them", "host": "bixbyite Y₂O₃", "formula": "Y2O3", "defect": "Co on a site of Y", "symbol": "Co_Y", "charge": 3, "spin_S": "5/2", "lies_on": "site 2 of Y's 2 kinds (6 O at a mean 2.28 Å in the crystal)", "method": "Every coupling is calculated by DFT, and not measured, in the plane-wave PAW program VASP 6.6.1 (a patched build), with the tensors as in Szász, Hornos, Marsman and Gali (Phys. Rev. B 88, 075202). Each is under its method's name: the screened hybrid HSE06; DD-PBE0, an unscreened hybrid with a share of 1/ε∞ = 0.267 of exact exchange (with ε∞ from r²SCAN in our DFT code); the meta-GGA r²SCAN; or the GGA PBEsol. With less exact exchange a trapped carrier tends to spread further. The cell has 160 sites, on r²SCAN's lattice from our DFT code, with the Γ point alone, a cutoff of 400 eV and the PAW files Co_pv, O and Y_sv. The starting structure and the spin came from an earlier search over sites, shapes and spins, in r²SCAN and HSE06 in our DFT code. HSE06 relaxed it at that spin, aiming at forces under 0.05 eV/Å. Each method was then made self-consistent at that one structure and spin, from HSE06's orbitals. The contact term includes VASP's perturbative term for the core's polarisation at Co and O, which VASP finds with a GGA's potential in every method. It leaves out the frozen core's polarisation at Y. No zero-field splitting is given, since this method can't give one for spins on heavier atoms or on separate anions. The calculation is scalar-relativistic, with no spin–orbit coupling, and so has no g shift and no orbital term. It has no vibrations either. Nuclear spins, moments and abundances are from EasySpin's table, after Stone (IAEA INDC(NDS)-0658 and 0650).", "lab_check": "For transition-metal guests' own nuclei, the method missed its check against 28 measured couplings: HSE06's median error in a coupling's size was 39%, with 8 within 30%. DD-PBE0's was 39%, r²SCAN's 51% and PBEsol's 48%. Even the 16 d³ and d⁵ ions of V to Fe, which have little orbital moment, were all too small in size in HSE06, by 30 to 57%. The 5 d⁷ and d⁸ ions of Co, Ni and Cu, whose orbital term is left out, were all too large, by 15 to 216%. For nuclei other than transition-metal guests' own, the method passed its check against 73 measured couplings of 45 centres: HSE06's median error in a coupling's size was 7%, with 65 within 30%. DD-PBE0's was 7%, r²SCAN's 10% and PBEsol's 19%. HSE06's median error in 16 measured quadrupole couplings' sizes was 8%, and 58 of 71 centres had the point group of their source's model. Signs weren't checked, and many of the measured values were read from abstracts or from others' tables. Another 8 measured centres have no finished calculation.", "known_error": "In tests in HSE06 on a few centres, the largest coupling of the atom with the most spin changed by up to 7% in a cell twice as large (5 centres, in SiC, AlN, Si₃N₄ and HfO₂), by up to 3% with a higher cutoff and finer grids (9 centres), and by under 1% when relaxed further (10). In the first two of those tests, weaker couplings changed by up to 11% and 6%. All of those were at the Γ point. For five more centres in smaller cells of InGaZnO₄, In₂O₃ and ZnO, three of them at a mean-value point, the higher cutoff and finer grids changed none by over 4%. In narrower gaps the spin reaches further, and the errors are larger: for Se⁺ in Si, in PBEsol, 512 sites on a mesh changed the nearest Si's coupling by about 20%, and a weaker one by over a factor of two. Each PAW file was tested on a few small radicals or free ions, against all-electron X2C in PySCF in the same functional, with the coupling's operator by our own code. Each isotope below has VASP's error in a for the worst test with s-like spin, and for the worst with pure p or d spin, whose a comes from polarisation alone, where there was such a test. Those errors are percentages of the all-electron HSE06 value, and a positive one lies on the side away from zero. With p or d spin, much of r²SCAN's and PBEsol's difference from HSE06 in a is this error in the core's treatment, so b and the atoms' spins compare the functionals more fairly. The field gradients weren't tested in that way. Quadrupole couplings of B, Zn, Ga, Ge and In may be somewhat off. Searching 47 defects again, with three times the random moves, found a state that was over 0.1 eV lower at 5 of their 154 stable charges (3%), all in oxides.", "definitions": "Couplings are for H = S·A·I, with the state's whole spin S, and include the sign of the isotope's magnetic moment. The isotropic part a is the contact term. The axial part b is half of the dipolar principal value of largest size, so an axial tensor has a + 2b along its axis and a − b across it. At g = 2, 28.0 MHz splits a line by 1 mT. Vzz is the electric field gradient's principal value of largest size, and η is |Vxx − Vyy|/|Vzz|. In the methods other than HSE06, b and Vzz are from the principal values whose axes lie nearest to HSE06's. An atom's spin is the net spin, in electrons, of all the space that is nearer to it than to any other atom, so a vacancy's is shared among its neighbours. The parts by angular momentum are those within its PAW sphere, which misses much of a diffuse orbital and can take in some of a neighbour's. Places are in Å from the defect's middle. They and the axes are in the Cartesian frame of the primitive cell below. A small v is a vacancy.", "notes": ["The search met a lower state, at this charge or another, in which the host had rearranged further or another defect had formed. That state wasn't taken as a start.", "Spin lies in the d shell of Co. Except in high-spin d⁵ and octahedral d³, the missing orbital term can change its couplings by up to a factor of three, or even their sign."], "structure_in_HSE06": {"in_words": "One Co lies on a 6-fold site of Y, with 4 O at 1.81 to 1.83 Å.", "atoms_as_element_x_y_z_spin": ["Co 0.00 0.00 0.00 3.29", "O 1.12 0.98 -1.04 0.39", "O 1.11 -0.99 1.05 0.39", "O -0.96 -1.05 -1.15 0.44", "O -0.94 1.05 1.17 0.44", "O -1.74 1.76 -1.44 -0.02", "O -1.78 -1.82 1.48 -0.02"]}, "spin_on_all_atoms_by_element": {"HSE06": {"Co": 3.29, "O": 1.68, "Y": 0.03}, "DD-PBE0": {"Co": 3.31, "O": 1.67, "Y": 0.03}, "r²SCAN": {"Co": 3.19, "O": 1.77, "Y": 0.04}, "PBEsol": {"Co": 2.98, "O": 1.95, "Y": 0.07}}, "isotopes": {"⁵⁹Co": {"I": "7/2", "γ/2π_MHz/T": 10.077, "Q_barn": 0.42, "natural_abundance_percent": 100.0, "tests_on_radicals": {"with pure d spin": {"all_electron_a_in_HSE06_MHz": -307, "VASP's_error_percent": {"HSE06": 6, "r²SCAN": 34, "PBEsol": 7}}}}, "¹⁷O": {"I": "5/2", "γ/2π_MHz/T": -5.774, "Q_barn": -0.0256, "natural_abundance_percent": 0.038, "tests_on_radicals": {"with s-like spin": {"all_electron_a_in_HSE06_MHz": -275, "VASP's_error_percent": {"HSE06": 3, "r²SCAN": 15, "PBEsol": 6}}, "with pure p spin": {"all_electron_a_in_HSE06_MHz": -58.8, "VASP's_error_percent": {"HSE06": 5, "r²SCAN": 69, "PBEsol": 19}}, "VASP's_error_in_b_in_HSE06_percent": 2}}, "⁸⁹Y": {"I": "1/2", "γ/2π_MHz/T": -2.095, "natural_abundance_percent": 100.0, "tests_on_radicals": {"with pure d spin": "none", "with s-like spin": {"all_electron_a_in_HSE06_MHz": -782, "VASP's_error_percent": {"HSE06": 3, "r²SCAN": 4, "PBEsol": 3}}, "VASP's_error_in_b_in_HSE06_percent": 8}}}, "about_the_shells": "No symmetry was imposed on the runs. The approximate point group has those of the crystal's operations that keep the nearby atoms within 0.07 Å (0.2 Å in a flexible network, if its bonds match), and the main spins and their couplings within 15%, in HSE06 or on a mesh if one was run. Spins and tensors are averaged over it, since the supercell and its k-point often have less symmetry than the defect. Where they split like nuclei by more than that, the group found is too low. A shell is the nuclei of one element that lie about as far from the defect's middle and whose principal values match within about 5% of the largest, by symmetry or by chance. Its values are their mean, and its place, neighbours and axis are those of one of them. Only the defect's own atoms, those with the most spin and the most strongly coupled are given, and none that lies nearly as close to the defect's image in the next cell. The values are for one frozen structure, whose spin can be gathered on fewer atoms than ESR finds. A real centre that hops or tunnels between like distortions shows their average, and one on another of the host's sites may differ.", "approximate_point_group": "C2", "shells": [{"nucleus": "⁵⁹Co", "count": 1, "role": "the defect's own and the one with the most spin in HSE06", "place_Å": "0.00 0.00 0.00", "neighbours": "4 O at 1.81 to 1.83 Å", "spin_on_each_atom": {"HSE06": 3.289, "DD-PBE0": 3.305, "r²SCAN": 3.186, "PBEsol": 2.983}, "spin_in_its_sphere_in_HSE06": {"s": -0.015, "p": 0.068, "d": 3.19}, "isotropic_a_MHz": {"HSE06": -167, "DD-PBE0": -172, "r²SCAN": -134, "PBEsol": -110}, "core's_part_of_a_in_HSE06_MHz": -165, "axial_b_MHz": {"HSE06": 1.32, "DD-PBE0": 1.31, "r²SCAN": 1.32, "PBEsol": -0.34}, "principal_values_in_HSE06_MHz": [-169, -168, -165], "axis_of_b_in_HSE06": "0.00 -0.47 0.88", "quadrupole_coupling_eQVzz/h_MHz": {"HSE06": -24.3, "DD-PBE0": -24.5, "r²SCAN": -23.4, "PBEsol": -27.6}, "η_in_HSE06": 0.71}, {"nucleus": "¹⁷O", "count": 2, "place_Å": "1.11 -0.99 1.05", "from_the_nearest_atom_with_the_most_spin_Å": 1.83, "neighbours": "1 Co at 1.83 Å and 3 Y at 2.41 to 2.50 Å", "spin_on_each_atom": {"HSE06": 0.391, "DD-PBE0": 0.389, "r²SCAN": 0.402, "PBEsol": 0.398}, "spin_in_its_sphere_in_HSE06": {"s": 0.011, "p": 0.33}, "isotropic_a_MHz": {"HSE06": -15.0, "DD-PBE0": -15.2, "r²SCAN": -18.4, "PBEsol": -11.5}, "core's_part_of_a_in_HSE06_MHz": 11.0, "axial_b_MHz": {"HSE06": -3.38, "DD-PBE0": -3.5, "r²SCAN": -2.85, "PBEsol": -1.68}, "principal_values_in_HSE06_MHz": [-21.8, -12.6, -10.8], "axis_of_b_in_HSE06": "0.58 -0.53 0.61", "quadrupole_coupling_eQVzz/h_MHz": {"HSE06": -2.87, "DD-PBE0": -2.94, "r²SCAN": -2.35, "PBEsol": -2.62}, "η_in_HSE06": 0.15}, {"nucleus": "¹⁷O", "count": 2, "place_Å": "-0.96 -1.05 -1.15", "from_the_nearest_atom_with_the_most_spin_Å": 1.83, "neighbours": "1 Co at 1.83 Å and 3 Y at 2.49 to 2.73 Å", "spin_on_each_atom": {"HSE06": 0.439, "DD-PBE0": 0.435, "r²SCAN": 0.455, "PBEsol": 0.487}, "spin_in_its_sphere_in_HSE06": {"s": 0.011, "p": 0.367}, "isotropic_a_MHz": {"HSE06": -15.0, "DD-PBE0": -15.2, "r²SCAN": -19.0, "PBEsol": -11.1}, "core's_part_of_a_in_HSE06_MHz": 12.3, "axial_b_MHz": {"HSE06": -1.93, "DD-PBE0": -2.04, "r²SCAN": -1.42, "PBEsol": -0.33}, "principal_values_in_HSE06_MHz": [-18.9, -13.8, -12.4], "axis_of_b_in_HSE06": "0.46 0.56 0.69", "quadrupole_coupling_eQVzz/h_MHz": {"HSE06": -2.79, "DD-PBE0": -2.87, "r²SCAN": -2.35, "PBEsol": -2.4}, "η_in_HSE06": 0.27}, {"nucleus": "¹⁷O", "count": 2, "place_Å": "-1.74 1.76 -1.44", "from_the_nearest_atom_with_the_most_spin_Å": 2.86, "neighbours": "3 Y at 2.25 to 2.36 Å", "spin_on_each_atom": {"HSE06": -0.015, "DD-PBE0": -0.015, "r²SCAN": -0.013, "PBEsol": 0.012}, "spin_in_its_sphere_in_HSE06": {"p": -0.006}, "isotropic_a_MHz": {"HSE06": 0.7, "DD-PBE0": 0.74, "r²SCAN": 0.71, "PBEsol": -0.01}, "core's_part_of_a_in_HSE06_MHz": -0.15, "axial_b_MHz": {"HSE06": -0.67, "DD-PBE0": -0.69, "r²SCAN": -0.72, "PBEsol": 0.56}, "principal_values_in_HSE06_MHz": [1.9, 0.84, -0.64], "axis_of_b_in_HSE06": "0.26 -0.17 0.95", "quadrupole_coupling_eQVzz/h_MHz": {"HSE06": -14.9, "DD-PBE0": -15.1, "r²SCAN": -13.3, "PBEsol": -10.2}, "η_in_HSE06": 0.07}, {"nucleus": "¹⁷O", "count": 2, "place_Å": "-3.61 3.76 -1.26", "from_the_nearest_atom_with_the_most_spin_Å": 5.36, "neighbours": "4 Y at 2.20 to 2.38 Å", "spin_on_each_atom": {"HSE06": -0.011, "DD-PBE0": -0.01, "r²SCAN": -0.015, "PBEsol": 0.009}, "spin_in_its_sphere_in_HSE06": {"p": -0.009}, "isotropic_a_MHz": {"HSE06": 0.34, "DD-PBE0": 0.34, "r²SCAN": 0.49, "PBEsol": -0.37}, "core's_part_of_a_in_HSE06_MHz": -0.3, "axial_b_MHz": {"HSE06": 0.41, "DD-PBE0": 0.39, "r²SCAN": 0.57, "PBEsol": -0.42}, "principal_values_in_HSE06_MHz": [1.17, -0.21, 0.06], "axis_of_b_in_HSE06": "-0.63 0.64 0.44", "quadrupole_coupling_eQVzz/h_MHz": {"HSE06": -1.32, "DD-PBE0": -1.2, "r²SCAN": -1.87, "PBEsol": -2.25}, "η_in_HSE06": 0.75}, {"nucleus": "¹⁷O", "count": 2, "place_Å": "1.24 -3.91 1.61", "from_the_nearest_atom_with_the_most_spin_Å": 4.4, "neighbours": "4 Y at 2.22 to 2.31 Å", "spin_on_each_atom": {"HSE06": 0.005, "DD-PBE0": 0.005, "r²SCAN": 0.008, "PBEsol": 0.009}, "spin_in_its_sphere_in_HSE06": {"p": 0.005}, "isotropic_a_MHz": {"HSE06": -0.18, "DD-PBE0": -0.17, "r²SCAN": -0.29, "PBEsol": -0.17}, "core's_part_of_a_in_HSE06_MHz": 0.15, "axial_b_MHz": {"HSE06": -0.27, "DD-PBE0": -0.26, "r²SCAN": -0.33, "PBEsol": -0.33}, "principal_values_in_HSE06_MHz": [-0.71, 0.11, 0.07], "axis_of_b_in_HSE06": "-0.10 0.94 -0.32", "quadrupole_coupling_eQVzz/h_MHz": {"HSE06": -0.85, "DD-PBE0": -0.86, "r²SCAN": -0.9, "PBEsol": -0.78}, "η_in_HSE06": 0.21}, {"nucleus": "⁸⁹Y", "count": 2, "place_Å": "2.72 2.68 -0.32", "from_the_nearest_atom_with_the_most_spin_Å": 3.83, "neighbours": "6 O at 2.23 to 2.45 Å", "spin_on_each_atom": {"HSE06": 0.004, "DD-PBE0": 0.003, "r²SCAN": 0.005, "PBEsol": 0.007}, "spin_in_its_sphere_in_HSE06": {"p": 0.003, "d": 0.003, "f": 0.001}, "isotropic_a_MHz": {"HSE06": -0.29, "DD-PBE0": -0.28, "r²SCAN": -0.4, "PBEsol": -0.53}, "axial_b_MHz": {"HSE06": -0.18, "DD-PBE0": -0.18, "r²SCAN": -0.2, "PBEsol": -0.21}, "principal_values_in_HSE06_MHz": [-0.66, -0.13, -0.09], "axis_of_b_in_HSE06": "0.65 0.73 0.21"}, {"nucleus": "⁸⁹Y", "count": 2, "place_Å": "-2.66 2.68 0.40", "from_the_nearest_atom_with_the_most_spin_Å": 3.79, "neighbours": "6 O at 2.20 to 2.49 Å", "spin_on_each_atom": {"HSE06": 0.003, "DD-PBE0": 0.003, "r²SCAN": 0.004, "PBEsol": 0.006}, "spin_in_its_sphere_in_HSE06": {"p": 0.003, "d": 0.002, "f": 0.001}, "isotropic_a_MHz": {"HSE06": -0.19, "DD-PBE0": -0.19, "r²SCAN": -0.27, "PBEsol": -0.2}, "axial_b_MHz": {"HSE06": -0.21, "DD-PBE0": -0.21, "r²SCAN": -0.24, "PBEsol": -0.27}, "principal_values_in_HSE06_MHz": [-0.61, 0.05, 0.0], "axis_of_b_in_HSE06": "0.69 -0.64 0.34"}], "agreement_between_methods": {"about": "Each is against HSE06. The overlap is 1 − Σ|s − s′|/Σ(|s| + |s′|) over all atoms, and is 1 where their spins are the same. The counts and the mean are over the shells above that have a principal value of 5 MHz or more in HSE06, and the mean is of the changes' sizes, in the principal value whose axis lies nearest to that of HSE06's largest. DD-PBE0 has nearly HSE06's share of exact exchange in this host, so their agreement is little test.", "DD-PBE0": {"overlap_of_the_atoms'_spins": 1.0, "shells_with_the_same_sign_of_a": "3 of 3", "same_strongest_shell": true, "mean_change_in_the_largest_principal_value_percent": 2}, "r²SCAN": {"overlap_of_the_atoms'_spins": 0.98, "shells_with_the_same_sign_of_a": "3 of 3", "same_strongest_shell": true, "mean_change_in_the_largest_principal_value_percent": 15}, "PBEsol": {"overlap_of_the_atoms'_spins": 0.94, "shells_with_the_same_sign_of_a": "3 of 3", "same_strongest_shell": true, "mean_change_in_the_largest_principal_value_percent": 35}}, "host_crystal": {"space_group": "Ia-3", "primitive_cell_Å": ["5.3045 5.3045 5.3045", "5.3045 -5.3045 -5.3045", "-5.3045 5.3045 -5.3045"], "supercell_matrix": [[-1, 1, 0], [0, -1, 1], [1, 2, 1]], "nearest_image_Å": 15}, "run_times": ["a rough start in PBEsol or PBEsol+U, an HSE06 relaxation, and the couplings in HSE06 and then in the three other methods, in VASP (160 atoms): 33,503 s on 32 vCPUs (AMD EPYC)."]}